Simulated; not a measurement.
{"material": "amorphous Ge₃₅Sb₁₄Se₅₁", "family": "infrared chalcogenide glasses", "design": {"base": "Se", "second": "Ge", "second_percent": 35, "third": "Sb", "third_percent": 14, "fourth": null, "fourth_percent": 0}, "nominal_atomic_percent": {"Ge": 35.0, "Sb": 14.0, "Se": 51.0}, "method": "One cell of this glass, which learned potentials quenched from the melt and DFT then relaxed. One cell's values scatter about the glass's. The melts were cooled under a load, which was chosen to bring six trial glasses near their measured densities. So fast a quench leaves more disorder than a real glass has, and the composition may really crystallise or unmix. VASP then calculated the cells in r²SCAN+rVV10 at one k-point, without spin. A learned potential proposes how the ions follow a strain or a field, and directions in which it slides are pinned. That can leave one cell's modulus a fifth too high. The moduli are Voigt's averages, an upper bound. Neighbours are counted within 0.4 Å of the sum of their covalent radii but not across four-membered rings, and their means are over the atoms. The mean bond length averages each kind of bond's median. The formation energy is from the elements' crystals and molecules, with no correction. The electrons' responses are plain r²SCAN's. The spectrum is of independent electrons on a finer mesh, with the empty bands raised by HSE06's shift. Tauc's line is fitted where α is 100,000 to 400,000 per cm. The index is at 1550 nm, from that spectrum alone. The index leaves out the defects' absorption, below the Tauc gap or under 0.25 eV in r²SCAN. A nearly gapless cell's index can be a fifth from the others'.", "check_against_measurements": {"summary": "Against measurements on chalcogenide films and glasses, this method's mean error, and its root-mean-square error in a change, were: density 3% low and 4% (32 cases, and 1 with no value); Young's modulus 14% low and 20% (32 cases); index 7% high and 11% (18 cases); dielectric constant κ 4% high and 24% (8 cases, and 2 with no value); Tauc gap 22% low and 29% (27 cases). Over amorphous materials of all sorts, they were 1% high and 2% for 50 bond lengths, and 1% high and 13% for 53 coordination numbers. Between like materials the Tauc gap did no better than predicting no change. There were too few cases to judge dielectric constant κ. No formation energy or thermal conductivity was compared.", "properties": {"density": {"bar": "met", "least_change_taken_as_resolved": "10%"}, "Young's modulus": {"bar": "missed, with an error in a change of 20%, against a bar of 13% and 44% for predicting no change", "least_change_taken_as_resolved": "22%"}, "refractive index": {"bar": "missed, with an error in a change of 11%, against a bar of 3.5% and 22% for predicting no change", "least_change_taken_as_resolved": "13%"}, "mean bond length": {"bar": "missed, with an error in a change of 2.7% among films, against a bar of 2% and 22% for predicting no change", "least_change_taken_as_resolved": "4%"}, "mean coordination number": {"bar": "missed, with an error in a change of 13% (15% among films), against a bar of 10% and 69% for predicting no change", "least_change_taken_as_resolved": "17%"}}, "failed": {"Tauc gap, between like materials": "an error in a change of 29%, against a bar of 9% and 24% for predicting no change"}}, "atoms_in_the_cell": {"Ge": 35, "Sb": 14, "Se": 51}, "density_g_per_cm3": 4.923, "youngs_modulus_gpa": 27.947, "mean_coordination": 2.9, "mean_bond_length_angstrom": 2.558, "formation_energy_ev_per_atom": -0.13, "static_dielectric_constant": 21.327, "refractive_index": 3.556, "tauc_gap_ev": 0.943, "bulk_modulus_gpa": 18.956, "shear_modulus_gpa": 11.141, "electronic_dielectric_constant": 11.24, "hse06_gap_between_levels_at_gamma_ev": 1.081, "failures": [], "structure_from_the_learned_potential": {"cubic_cell_side_angstrom": 14.016, "positions_angstrom": {"Ge": [[11.149, 2.472, 10.752], [13.406, 3.503, 7.312], [1.716, 9.409, 2.369], [13.383, 13.264, 9.567], [9.303, 3.257, 5.817], [12.569, 4.227, 9.667], [11.89, 1.047, 5.263], [4.679, 12.344, 4.717], [11.333, 9.654, 10.094], [13.98, 12.546, 0.055], [8.579, 5.084, 3.927], [0.116, 7.087, 10.867], [13.34, 13.121, 5.815], [2.745, 5.165, 9.452], [0.943, 12.322, 4.047], [5.423, 11.489, 7.003], [3.064, 8.6, 8.942], [11.982, 11.344, 6.911], [6.192, 10.167, 11.008], [0.926, 11.387, 9.84], [4.581, 10.572, 9.151], [3.737, 5.57, 6.312], [2.089, 9.923, 13.17], [7.42, 6.407, 2.131], [4.587, 10.288, 12.911], [5.049, 6.637, 3.026], [8.39, 10.407, 7.207], [12.463, 4.679, 13.846], [8.784, 7.532, 12.901], [7.113, 1.926, 12.679], [9.447, 5.456, 11.475], [8.725, 13.715, 5.97], [12.493, 4.552, 3.856], [8.254, 3.976, 9.813], [1.141, 9.836, 7.888]], "Sb": [[12.3, 10.482, 1.231], [4.746, 1.919, 9.184], [11.118, 7.738, 1.974], [13.004, 0.802, 11.749], [10.214, 6.817, 7.161], [1.976, 3.958, 2.62], [5.153, 6.668, 12.839], [6.128, 1.461, 4.143], [3.09, 3.667, 12.79], [3.651, 8.706, 4.255], [11.108, 0.343, 1.271], [7.756, 11.981, 0.407], [3.853, 0.001, 12.673], [8.327, 11.786, 11.577]], "Se": [[2.072, 11.485, 1.166], [8.615, 8.512, 1.679], [10.439, 11.998, 2.194], [5.992, 0.122, 11.165], [8.01, 0.532, 0.592], [13.987, 4.581, 11.681], [2.068, 6.895, 5.267], [10.059, 10.864, 5.56], [2.941, 3.595, 7.4], [4.873, 2.082, 0.014], [12.952, 9.146, 7.214], [6.705, 7.788, 10.99], [7.496, 12.475, 8.023], [8.262, 5.042, 7.606], [2.619, 1.917, 10.78], [5.267, 8.664, 0.494], [0.732, 6.294, 8.582], [7.123, 13.005, 4.115], [7.269, 1.9, 6.491], [13.662, 10.118, 3.536], [1.2, 8.087, 0.438], [13.625, 13.92, 2.057], [0.041, 5.755, 2.52], [12.417, 5.511, 6.045], [2.168, 10.996, 6.096], [9.107, 9.016, 8.967], [10.561, 4.613, 2.477], [13.564, 2.471, 4.213], [4.543, 6.779, 8.249], [6.502, 9.454, 6.166], [11.561, 7.044, 13.516], [1.35, 2.638, 0.434], [9.11, 7.29, 4.863], [9.006, 1.696, 9.876], [11.4, 13.138, 12.832], [5.104, 12.196, 0.315], [11.227, 6.211, 9.996], [5.454, 4.984, 4.798], [0.391, 0.244, 7.635], [10.341, 3.564, 12.779], [2.693, 7.785, 11.195], [11.208, 12.19, 9.085], [3.925, 0.66, 5.158], [9.984, 1.222, 3.904], [10.082, 9.939, 12.262], [11.262, 2.067, 7.342], [5.859, 3.982, 10.275], [0.106, 10.356, 11.826], [7.238, 5.348, 13.982], [3.689, 5.447, 1.375], [3.133, 12.273, 10.14]]}}, "structure_relaxed_by_dft": {"cubic_cell_side_angstrom": 14.08, "positions_angstrom": {"Ge": [[11.217, 2.628, 10.912], [13.898, 4.097, 7.492], [1.928, 10.293, 2.485], [13.321, 13.419, 9.808], [9.321, 3.129, 6.008], [12.585, 4.335, 9.741], [11.972, 1.174, 5.398], [4.821, 12.266, 4.566], [11.386, 9.637, 10.04], [13.488, 12.7, 13.898], [8.777, 4.913, 3.94], [0.249, 7.183, 10.69], [13.407, 13.357, 6.069], [3.01, 5.286, 9.659], [1.06, 12.613, 4.39], [5.222, 11.372, 6.933], [3.05, 8.393, 8.375], [12.012, 11.556, 6.998], [5.957, 10.214, 10.987], [0.845, 11.59, 9.898], [4.306, 10.504, 9.106], [4.148, 5.167, 6.449], [1.935, 10.23, 13.316], [7.659, 6.392, 2.151], [4.416, 10.243, 12.96], [5.3, 6.473, 3.133], [8.361, 10.065, 6.64], [12.597, 4.842, 13.933], [8.958, 7.819, 13.042], [7.202, 1.69, 12.817], [9.395, 5.627, 11.622], [8.799, 13.546, 6.26], [12.822, 4.53, 3.893], [8.237, 4.085, 9.958], [1.089, 10.017, 7.984]], "Sb": [[12.262, 10.663, 1.357], [4.733, 1.925, 9.116], [11.272, 7.822, 2.1], [12.9, 0.851, 11.995], [10.248, 6.822, 7.323], [2.195, 3.927, 2.605], [5.308, 6.662, 12.806], [6.409, 1.319, 4.209], [3.197, 3.633, 12.898], [3.766, 8.374, 4.338], [10.753, 0.49, 1.251], [7.572, 11.768, 0.456], [3.866, 14.046, 12.759], [8.076, 11.814, 11.631]], "Se": [[1.717, 12.225, 0.622], [8.791, 8.592, 1.778], [10.24, 12.067, 2.065], [6.069, 13.993, 11.336], [7.688, 0.236, 0.826], [0.032, 4.764, 11.674], [2.406, 6.41, 5.382], [10.273, 11.199, 5.446], [3.116, 3.215, 7.399], [4.951, 2.041, 0.051], [12.951, 9.386, 7.213], [6.816, 7.932, 11.018], [7.421, 12.061, 7.906], [8.295, 5.057, 7.726], [2.689, 1.905, 10.906], [5.314, 8.637, 0.411], [0.957, 6.219, 8.421], [7.301, 12.871, 4.249], [7.238, 1.782, 6.683], [13.729, 10.555, 3.582], [1.247, 8.574, 0.762], [13.302, 0.117, 1.731], [0.285, 5.711, 2.508], [12.589, 5.668, 5.946], [2.139, 11.119, 6.083], [9.255, 8.999, 8.722], [10.888, 4.647, 2.497], [13.775, 2.412, 4.298], [5.003, 6.251, 8.325], [5.773, 9.096, 5.876], [11.723, 7.243, 13.666], [1.43, 2.599, 0.417], [9.067, 7.172, 4.956], [9.121, 1.844, 10.017], [10.734, 13.745, 12.724], [4.917, 12.083, 0.401], [11.208, 6.316, 10.077], [5.728, 4.659, 4.718], [0.244, 0.476, 7.951], [10.412, 3.773, 12.904], [2.773, 7.659, 10.856], [11.208, 12.269, 9.212], [4.041, 0.56, 4.78], [10.008, 1.16, 4.096], [10.062, 10.015, 12.19], [11.175, 2.153, 7.402], [5.924, 3.729, 10.612], [0.124, 10.24, 11.77], [7.302, 5.382, 14.021], [3.717, 5.642, 1.412], [3.083, 12.41, 10.163]]}}, "run_times": ["melt and quench on a learned NEP in LAMMPS, and an anneal on PET-MAD-S 1.6, 6 runs (100 atoms): 709 to 1,558 s each on 4 vCPUs (AMD EPYC, Intel Xeon).", "r²SCAN+rVV10 relaxation in VASP, 6 runs (100 atoms): 361 to 1,157 s each on 16 vCPUs (AMD EPYC, Intel Xeon).", "r²SCAN response to a field in VASP, 4 runs (100 atoms): 1,223 to 2,411 s each on 16 vCPUs (AMD EPYC, Intel Xeon).", "r²SCAN+rVV10 force constants in VASP, 4 runs (100 atoms): 436 to 1,068 s each on 16 vCPUs (AMD EPYC, Intel Xeon).", "r²SCAN+rVV10 elastic constants in VASP, 6 runs (100 atoms): 598 to 1,252 s each on 16 vCPUs (AMD EPYC, Intel Xeon).", "HSE06 levels in VASP, 4 runs (100 atoms): 129 to 247 s each on 16 vCPUs (AMD EPYC, Intel Xeon).", "r²SCAN optical spectrum in VASP, 4 runs (100 atoms): 322 to 599 s each on 16 vCPUs (AMD EPYC, Intel Xeon)."]}